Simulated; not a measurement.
{"formula": "K2Co2F7", "space_group": "Ama2", "property": "effective masses", "method": {"name": "r²SCAN+U without spin–orbit coupling or phonons, as the bare bands' conductivity masses, averaged over each edge's carriers at 300 K", "program": "The DFT code and BoltzTraP2 26.3.1"}, "notes": ["A carrier's mass is the harmonic mean over directions.", "The distance to the next band is the least at one k-point, among the states within 0.1 eV of the edge.", "The moments are held in their order, which a real crystal may have lost at 300 K. Another order, even of nearly the same energy, can halve or double a heavy mass.", "Values are capped at 50 mₑ. A heavier mass is only rough, and the interpolation's noise can make it far too light.", "These masses can depend strongly on the U, and with the same U two codes differed by a quarter in one of our tests. Real carriers in such a crystal may hop as small polarons, which are left out.", "The remaining notes are on the crystal's structure and ground state.", "In our tests on five chlorides and bromides, the gap in r²SCAN with a U was up to 1.5 eV too narrow. We have tested no fluoride, whose gap may be several eV too narrow.", "r²SCAN+U can choose the wrong magnetic order, or give one to a crystal that really has none.", "With a U, an order of the d orbitals can distort a crystal far more than it really does."], "caution": "Some of these results are doubtful; see the notes after them.", "structure": {"cell": {"a": 5.822, "b": 26.449, "c": 4.026}, "sites": [["K", "4b", 0.25, 0.0511, 0], ["K", "4b", 0.25, 0.2978, 0.4984], ["Co", "4b", 0.25, 0.1583, 0.4979], ["Co", "4b", 0.25, 0.4448, 0.0038], ["F", "4a", 0, 0, 0.505], ["F", "4b", 0.25, 0.1558, 0.9979], ["F", "4b", 0.25, 0.4465, 0.5028], ["F", "8c", 0.0181, 0.1058, 0.4974], ["F", "8c", 0.0202, 0.206, 0.4982]], "relaxed_in": "r²SCAN+U (U = 2.3 eV on Co)", "starting_structure": "a calculated one from the Alexandria database"}, "values": {"electron_mass_mₑ": "over 50", "electron_masses_by_direction_mₑ": {"along c": 34, "along a": "over 50", "along b": "over 50"}, "electron_density_of_states_mass_mₑ": 19, "effective_density_of_conduction_states_at_300_K_per_cm3": 2e+21, "distance_to_the_next_conduction_band_of_its_spin_eV": 0.0, "hole_mass_mₑ": 29, "hole_masses_by_direction_mₑ": {"along c": 12, "along a": 46, "along b": "over 50"}, "hole_density_of_states_mass_mₑ": 16, "effective_density_of_valence_states_at_300_K_per_cm3": 1.6e+21, "distance_to_the_next_valence_band_of_its_spin_eV": 0.0}, "ground_state": {"method": "r²SCAN+U", "program": "dft", "energy_above_hull_meV_per_atom": 18, "magnetic_order": "antiferromagnetic"}, "notes_on_the_results": {"notes": ["Electrons: 34.3 mₑ along c, 89 along a and 14000 along b, with a harmonic mean of 74. Their density-of-states mass, with all bands and valleys, is 18.6 mₑ. At the edge's own wavevector, the next band of its spin lies 0.02 eV higher. Among the states within 0.1 eV of the edge, that vertical distance falls to zero.", "Holes: 12.5 mₑ along c, 46.4 along a and over 30000 along b, with a harmonic mean of 29.5. Their density-of-states mass, with all bands and valleys, is 16.0 mₑ. At the edge's own wavevector, the next band of its spin lies 0.02 eV lower. Among the states within 0.1 eV of the edge, that vertical distance falls to zero.", "The gap of these bands, 0.90 eV, is well under HSE06's, 1.94, but HSE06 can overstate the gaps of such compounds, so either may be the nearer.", "The magnetic cell is twice as large as the crystal's primitive cell. That folds the bands, so the next band can be the same one, brought from another wavevector.", "The remaining notes are on the crystal's structure and ground state.", "The crystal's structure is within 0.1 Å of space group Cmcm.", "The crystal's relaxation began in space group Cmcm with 22 atoms in the primitive cell, and didn't keep that symmetry."], "on_the_method": {"known_error": "We have no test on magnets or on bands as narrow as its electrons' and holes', whose masses depend strongly on the functional and the U, and whose real carriers often hop as small polarons."}}, "run_times": {"this_property": ["r²SCAN+U single point with band energies, 7 runs (44 atoms, 72 k-points, spin-polarised): from 54 s (bands at 1 k-point) to 8.0 min (bands at 160 k-points) on 16 vCPUs, summing to 33 min.", "BoltzTraP2, band interpolation and Boltzmann transport (44 atoms, 16 bands, 37 irreducible k-points): 4 s on 4 vCPUs (AMD EPYC).", "Together these used 8.8 vCPU-hours."]}}